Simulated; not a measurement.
{"property": "adsorption energy", "adsorbate": "IMe", "adsorbate_name": "1,3-dimethylimidazol-2-ylidene", "adsorbate_formula": "C5H8N2", "surface": "TiN(111), with a full layer of O in the places of the next N", "series": ["Adsorption of IMe on TiN(111), changing how the surface is ended"], "definition": "The energy of the slab with one adsorbate, less those of the relaxed clean slab and the free adsorbate, so that a negative one means binding. It has no zero-point, thermal or spin–orbit term.", "method": "Plane-wave PAW DFT, with a dipole correction and Gaussian smearing of 0.2 eV, extrapolated to none. r²SCAN+rVV10 relaxed the slabs at a cutoff of 570 eV with a shifted 2×2 mesh, and their energies are single points with a shifted 3×3 mesh. rev-vdW-DF2 and vdW-DF2 each relaxed the lowest structure and its references again, with no search of its own (so a looser form may be lower in it) and with the slab scaled to its own lattice, at 510 eV (570 for vdW-DF2). The free adsorbate is in a box, at Γ with 0.01 eV of smearing, relaxed from a conformer that the learned potential OrbMol chose. The DFT code's cutoffs are the middle of a smooth edge, and its single points have its search for lower electronic states. The slab's runs have no spin.", "slab": "The slab was cut from the bulk crystal, with 7 atomic layers, of which 4 are Ti. The lowest 3 are held at the bulk's places. A held layer of O covers its back. Its cell has 48 Ti, 36 N and 24 O, and one adsorbate on one side, which is 1.08 per nm².", "search": "The learned potential PET-MAD with D3 and another learned potential proposed poses from 240 starts and 48 further moves. DFT took a few steps in 10 trials, and went on to relax 2. The search was for the whole molecule, and didn't look for its reactions, whose products may lie much lower. Starts were put in contact, so a barrier may lie between the gas and a structure here.", "known_errors": "This sort of face wasn't checked against measurements. On others r²SCAN+rVV10 mostly bound small adsorbates too strongly, with mean errors of 23% for atoms, radicals and CO on bare metals, 31% for other molecules there and 41% on bare conducting compounds. Against the RPA on its own structures, on Cu, Ru, Mo and TiN, r²SCAN+rVV10 bound molecules more strongly by 0.42 eV on average (44%, in 38 cases), and atoms and radicals by 0.45 eV (12%, in 17). rev-vdW-DF2 did so by 21% and 13%. In 70 random cases, two searches that were at least as thorough as this one differed by over 0.05 eV in five (by up to 1.2 eV, or about 50%), and in a sixth only one of them found a minimum with the molecule whole. So a lower structure is missed in a few per cent or more. In 25 cases, 1.3 to 2 times the area moved the energy by 0.02 eV on average (1%), and 0.19 at most. On ten metallic faces two more held layers moved CO's and O's energies by 0.06 eV on average (2%), and by 0.13 at most.", "notes": ["The full, ordered layer is an idealised ending."], "adsorption_energy_eV": {"r²SCAN+rVV10": -1.82, "rev-vdW-DF2": -1.7, "vdW-DF2": -2.23}, "agreement": "The 3 functionals agree on the sign. They span 0.53 eV, or 29% of r²SCAN+rVV10's value.", "in_r²SCAN+rVV10": {"geometry": {"about": "A bond here is a distance within 0.4 Å of the sum of two covalent radii, or 0.3 Å with H.", "binding": "1 of its C is bonded to 1 Ti of the surface. Within the slab 3 Ti–N bonds opened.", "bonds_to_the_surface": {"adsorbate C (which had bonds to 2 N) to surface Ti (which had 3 N and 3 O among its neighbours)": {"ang": [2.15], "bond_index_ICOBI": [0.65]}}, "height_of_its_lowest_C_over_the_outermost_O_ang": 2.54, "its_most_changed_bonds_free_and_adsorbed_ang": {"C–N": [[1.446, 1.461], [1.446, 1.461], [1.364, 1.353], [1.364, 1.353]]}, "angles_free_and_adsorbed_deg": {"at its bonded C": [[101.7], [105.2]]}, "largest_move_in_the_slab_but_for_H_ang": {"Ti": 1.36}, "shortest_distance_to_its_periodic_images_ang": 5.0}, "parts_of_the_energy_eV": {"straining_the_slab": 1.42, "straining_the_adsorbate": 0.14, "between_its_periodic_images_without_the_slab": 0.01, "joining_the_two_in_those_shapes": -3.39}, "rVV10's_term_within_the_whole_eV": -0.31, "bader_charges_e": {"net_on_the_adsorbate's_atoms": 0.23, "at_its_closest_bonds_before_and_after": {"adsorbate C (which had bonds to 2 N)": [0.79, 0.73], "surface Ti (which had 3 N and 3 O among its neighbours)": [2.09, 2.15]}}, "dipole_of_the_free_adsorbate_debye": 2.51, "work_function_clean_and_covered_eV": [5.64, 2.46], "d_band_centre_of_the_clean_site_from_the_fermi_level_eV": {"Ti": 0.69}, "structure": {"about": "In Å, from the slab's nearest atom, with z along the outward normal.", "cell_ang": [[10.347, 0.0, 0.0], [-5.174, 8.961, 0.0], [0.0, 0.0, 30.0]], "adsorbate": ["C -2.12 -1.26 2.52", "N -0.91 -0.57 2.97", "C -0.55 -0.40 4.28", "C 0.63 0.28 4.28", "N 0.95 0.51 2.97", "C 2.15 1.21 2.51", "C 0.01 -0.02 2.15", "H -2.75 -1.44 3.38", "H -2.65 -0.64 1.79", "H -1.85 -2.20 2.04", "H -1.16 -0.76 5.10", "H 1.24 0.63 5.09", "H 1.88 1.98 1.79", "H 2.63 1.67 3.37", "H 2.84 0.51 2.03"], "nearest_atoms_of_the_slab": ["Ti 0.00 0.00 0.00", "O 1.72 2.99 -0.41", "O -3.46 0.00 -0.41", "O 1.79 0.01 -0.29", "O -0.90 -1.54 -0.30", "O 4.31 1.50 -0.43", "O -0.90 1.55 -0.30", "O -3.46 -3.00 -0.42", "Ti 2.56 1.51 -1.46", "Ti -2.58 -1.46 -1.46", "O 4.32 -1.49 -0.43", "O -0.88 -4.49 -0.43", "Ti 0.02 2.97 -1.45", "Ti -2.58 1.47 -1.45", "N 0.88 -1.52 -2.63", "N 0.88 1.53 -2.63", "N -1.77 0.01 -2.63"]}}, "as_the_other_functionals_relaxed_it": {"rev-vdW-DF2": {"lattice_longer_by_percent": 0.1, "bond_from_its_C_to_Ti_ang": 2.16}, "vdW-DF2": {"lattice_longer_by_percent": 2.5, "bond_from_its_C_to_Ti_ang": 2.19}}, "orbital_levels_from_the_vacuum_eV": {"about": "An empty level within 1.2 eV of the vacuum is left out.", "r²SCAN+rVV10": {"free_adsorbate": {"highest_filled": -5.04}}}, "runs_below": "They are those on the slab with its adsorbate, and any that ran out of memory. The references' had like inputs, and are left out with their warnings. The first steps were stopped after six on purpose, which the DFT code can call a failure.", "run_times": ["relaxations with a learned potential, and not DFT (123 atoms): 45 s on one shared H100.", "search for poses with the learned potential PET-MAD-S 1.6.0 and D3 (123 atoms): 1,625 s on 16 vCPUs (AMD EPYC).", "r²SCAN+rVV10 first steps from several poses in the DFT code, 3 runs (123 atoms): 514 to 880 s each on 8 vCPUs (AMD EPYC).", "r²SCAN+rVV10 relaxation, 2 runs (123 atoms): 542 to 983 s each on 8 vCPUs (AMD EPYC, Intel Xeon).", "run in the DFT code that needed more memory, 2 runs: 558 to 700 s each on 8 vCPUs (AMD EPYC).", "r²SCAN+rVV10 single point (123 atoms): 401 s on 16 vCPUs (AMD EPYC).", "rev-vdW-DF2 relaxation (123 atoms): 1,087 s on 8 vCPUs (Intel Xeon).", "rev-vdW-DF2 single point (123 atoms): 152 s on 8 vCPUs (Intel Xeon).", "vdW-DF2 relaxation (123 atoms): 402 s on 8 vCPUs (AMD EPYC).", "vdW-DF2 single point (123 atoms): 203 s on 8 vCPUs (AMD EPYC)."]}